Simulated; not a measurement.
{"formula": "InGaSb2", "space_group": "P-4m2", "property": "pair of antisites", "of": {"defect": "Ga and In on each other's sites", "charge": 0}, "method": {"name": "r²SCAN+rVV10 supercell, relaxed in a fixed cell", "program": "dft", "known_error": "It wasn't checked against measurement; in our tests larger cells changed it by up to 0.52 eV, and may change it by more where the two atoms aren't neighbours or leave their sites."}, "notes": ["Two nearby atoms of unlike elements, from among Ga, In and Sb, were exchanged in a supercell of 48 atoms that repeats every 11.8 Å, and all atoms were relaxed in the fixed cell.", "Only the neutral defect was calculated, though in a crystal with a gap a charged one may cost less.", "The values leave out spin–orbit coupling."], "caution": "Some of these results are doubtful; see the notes after them.", "values": {"energy_to_exchange_two_nearby_atoms_eV": -0.1}, "structure": {"cell": {"a": 4.455, "c": 6.346}, "sites": [["In", "1a", 0, 0, 0], ["Ga", "1c", 0.5, 0.5, 0.5], ["Sb", "2g", 0, 0.5, 0.2674]], "relaxed_in": "r²SCAN+rVV10", "starting_structure": "a calculated one from the Materials Project"}, "ground_state": {"method": "r²SCAN+rVV10", "program": "dft", "energy_above_hull_meV_per_atom": 17, "magnetic_order": "none"}, "notes_on_the_results": {"notes": ["The cheapest pair is Ga–In (4.47 Å), whose exchange takes −0.10 eV. Since that is below zero, the crystal is lower with some atoms exchanged than in this order.", "The mean distance to the atoms that were nearest to each site goes from 2.67 to 2.82 Å with In on Ga's site (4 Sb) and from 2.80 to 2.66 Å with Ga on In's site (4 Sb).", "The crystal's gap in r²SCAN+rVV10 is 0.09 eV, and the swap leaves no level deep in it, and no free electrons or holes.", "A learned potential (PET-OMat) gave DFT its first guess, and found no other low minimum by pushing the atoms around this pair, leaving aside any in which it goes back. Further pairs were relaxed only with that potential, which puts Ga–Sb (2.67 Å) and In–Sb (2.80 Å) higher, though it can misrank them.", "The remaining notes are on the crystal's structure and ground state.", "Another structure of this formula, one from Alexandria in space group I-42d, lies 11 meV per atom below the crystal.", "In r²SCAN+rVV10, a gap as narrow as this crystal's is often half the real one, or less."]}, "run_times": {"this_property": ["The learned potential PET-OMat, relaxations of a supercell with an antisite pair (48 atoms, 3 defect positions): 26 s on 16 vCPUs (Intel Xeon).", "r²SCAN+rVV10 relaxation in a fixed cell, 2 runs (48 atoms, 12 k-points, 4 steps): 51 to 59 s each on 16 vCPUs (Intel Xeon).", "r²SCAN+rVV10 single point, 2 runs (4 atoms): 9 s (144 k-points) and 76 s (1,344 k-points) on 4 vCPUs (Intel Xeon 6975P-C).", "r²SCAN+rVV10 single point (48 atoms, 112 k-points): 9 s on one H100 GPU.", "Together these used 42 vCPU-minutes and 9 s of an H100.", "Its runs, timed or not, include those on the perfect crystal."]}}